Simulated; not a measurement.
{"formula": "PrPt", "space_group": "Pnma", "property": "relaxed structure and ground state", "method": {"name": "OFR2", "program": "VASP 6.6.1", "in_general": "The crystal is relaxed with density functional theory in VASP, a plane-wave PAW code, using OFR2, a meta-GGA functional that takes the density's Laplacian in place of the orbitals' kinetic energy, with spin. DFT starts from a learned potential's guess (PET-MAD or PET-OMat) where that lies near the starting structure, and from the starting structure too where the guess goes far. A few collinear magnetic orders are tried wherever a moment survives, and the relaxation keeps the starting symmetry unless such an order lowers it. All this is at 0 K, for perfectly ordered crystals, without zero-point energy, spin–orbit coupling, a Hubbard U or long-range dispersion forces. VASP gives the energies, forces and stresses, and our own optimiser moves the atoms and the cell, with the stress corrected for the finite cutoff. In our tests 14 of 17 magnets with up to four atoms gave a result, for 4 to 38 core-hours each, and most larger ones hadn't after three hours on 16 CPUs. Its stress missed its energy's slope by enough to move the volumes of elemental H, Mn and Fe by 4 to 5%, and its forces on Zr were noisy by up to 0.08 eV/Å. Two elements that it doesn't take here converged in it to energies that seem too low by over 0.1 eV per atom, and a compound could do the same.", "caveats": ["Holding 4f in the core can leave false steps in formation energy against La and Lu, which keep it in the valence. We haven't measured them in OFR2. A frozen 4f shell overstates the lanthanides' contraction. In our r²SCAN tests against measured cells, insulators' volumes were typically 2% too large with Pr or Nd and 1 to 2% too small with Dy to Tm, against 0.5% too large with Y, La or Lu.", "In our tests this functional took one or more elements, which it isn't run on, to energies that seem too low by over 0.1 eV per atom. A compound could do the same.", "Our PAW files hold the 4f electrons of Pr in the core, as those of a trivalent ion, so its 4f moments and levels are left out unless a method treats that shell by name."]}, "notes": ["Pr is calculated as trivalent, with its 4f electrons held in the core, so their moment and levels are left out.", "Holding 4f in the core can leave false steps in formation energy against La and Lu, which keep it in the valence. We haven't measured them in OFR2. A frozen 4f shell overstates the lanthanides' contraction. In our r²SCAN tests against measured cells, insulators' volumes were typically 2% too large with Pr or Nd and 1 to 2% too small with Dy to Tm, against 0.5% too large with Y, La or Lu."], "structure": {"cell": {"a": 7.357, "b": 4.564, "c": 5.695}, "sites": [["Pr", "4c", 0.1828, 0.25, 0.1392], ["Pt", "4c", 0.044, 0.25, 0.6532]], "relaxed_in": "OFR2", "starting_structure": "a calculated one from the Materials Project", "before_relaxation": {"space_group": "Pnma", "cell": {"a": 7.418, "b": 4.619, "c": 5.744}, "sites": [["Pr", "4c", 0.1831, 0.25, 0.1381], ["Pt", "4c", 0.0444, 0.25, 0.6525]]}}, "values": {"volume_Å3_per_atom": 23.9, "density_g_per_cm3": 11.67, "formation_energy_eV_per_atom": -1.176, "band_gap_eV": 0.0, "magnetic_order_without_4f_moments": "none"}, "notes_on_the_results": {"notes": ["Relaxed PrPt: space group Pnma, 8 atoms in the primitive cell, 23.90 Å³ per atom, 11.67 g/cm³", "Neighbours: Pr has 7 Pt at 2.95 to 3.14 Å and 8 Pr (4 at 3.78, 2 at 3.87 and 2 at 3.89 Å). Pt has 2 Pt at 2.94 Å and 7 Pr at 2.95 to 3.14 Å.", "Formation energy: −1.176 eV per atom, from double hcp Pr (space group P6_3/mmc) and fcc Pt (space group Fm-3m).", "Magnetism: no moments. No lower state came from starting with parallel spins. Pr's 4f moment is left out, since its 4f electrons are held in the core.", "Band gap (OFR2): none, so it is a metal. The density of states at the Fermi level, averaged over about 0.1 eV, is 0.53 per eV per atom."]}, "run_times": {"this_calculation": ["VASP, OFR2 single point, 3 runs (8 atoms, light settings): from 2.8 min (120 k-points) to 4.8 min (120 k-points, spin-polarised) on 4 vCPUs (Intel Xeon), summing to 11 min.", "VASP, OFR2 single point (8 atoms, 240 k-points): 5.3 min on 16 vCPUs (AMD EPYC).", "The learned potential PET-OMat, finite-difference Hessian to precondition DFT's relaxation, 2 runs (8 atoms): 8 to 9 s each on 4 vCPUs.", "VASP, OFR2 relaxation, 2 runs (8 atoms): 7.7 min (96 k-points, 5 steps) and 15 min (240 k-points, 3 steps) on 16 vCPUs.", "VASP, OFR2 single point with band energies (8 atoms, 240 k-points, bands at 138 k-points): 8.5 min on 16 vCPUs (AMD EPYC).", "Together these used 10 vCPU-hours."]}}